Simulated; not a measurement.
{"formula": "LiF", "space_group": "Fm-3m", "property": "sound speeds, the Debye temperature, and rough estimates of the thermal conductivity", "method": {"name": "Christoffel's equation for sound, starting from the crystal as relaxed in RPBE", "program": "dft", "run_in": "RPBE", "by_quantity": ["Debye temperature, longitudinal speed of sound, transverse speed of sound: RPBE, from the elastic constants"], "in_general": "The elastic constants, from strained cells in the ground state's own method, give the speeds and the Debye temperature. Cahill's model gives the conductivity of a glass, and Slack's formula a rough one for the crystal, with no scattering calculated and the anharmonicity guessed from Poisson's ratio. In our test on 51 measured crystals, with r²SCAN's elastic constants, Slack's was typically off by a factor of 2.6, either way. The ground state's own program gives the stresses. Our own scripts fit the elastic constants to them, and apply the published formulas."}, "structure": {"cell": {"a": 4.158}, "sites": [["Li", "4a", 0, 0, 0], ["F", "4b", 0.5, 0.5, 0.5]], "relaxed_in": "RPBE", "starting_structure": "a measured one from the Crystallography Open Database"}, "values": {"longitudinal_sound_speed_of_a_polycrystal_in_km/s": 6.77, "shear_sound_speed_of_a_polycrystal_in_km/s": 4.01, "Debye_mean_of_the_sound_speeds_in_km/s": 4.36, "highest_sound_speed_in_any_direction_in_km/s": 7.46, "lowest_sound_speed_in_any_direction_in_km/s": 3.02, "acoustic_impedance_of_a_polycrystal_in_MRayl": 16.2, "Debye_temperature_from_the_elastic_constants_in_K": 625, "least_lattice_thermal_conductivity_at_300_K_by_Cahill's_model_in_W/(m_K)": 1.49, "lattice_thermal_conductivity_at_300_K_by_Slack's_formula_in_W/(m_K)": 22.7}, "notes_on_the_results": {"notes": ["Sound, from the elastic constants by the DFT code's RPBE: in a polycrystal 6.77 km/s lengthwise and 4.01 in shear, from a bulk modulus of 58.3 GPa, a shear modulus of 38.6 GPa and a density of 2.40 g/cm³. Its acoustic impedance is 16.2 MRayl.", "The three waves' speeds in km/s are 6.04, 4.85 and 4.85 along a. Over all directions they range from 3.02 to 7.46.", "Debye temperature: 625 K, from a mean speed of 4.36 km/s, which is over the single crystal's directions and weights the slowest waves most.", "Cahill's model gives 1.49 W/(m K) at 300 K for the conductivity that its lattice would have as a glass, which is roughly the least that it could have.", "Slack's formula gives 23 W/(m K) at 300 K, for 2 atoms in the primitive cell and a Grüneisen parameter of 1.40, which is only guessed from Poisson's ratio, 0.23. No scattering of phonons was calculated."]}, "run_times": {"this_calculation": ["RPBE relaxation in a fixed cell for the elastic constants, 2 runs (2 atoms, 10×10×10 k-mesh, 1 step): 1 s each on 4 vCPUs (Intel Xeon)."]}}